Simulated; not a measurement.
{"formula": "BaRhF6", "space_group": "R-3", "property": "relaxed structure and formation energy", "method": {"name": "r²SCAN", "program": "dft", "known_error": "On oxides and halides in our tests, it missed measured formation enthalpies by 0.07 eV per atom and volumes by 1% on average. Its competing phases and elements may have used one too. Put on one zero, their energies agreed within 0.13 meV per atom in nine of ten, but about one magnetic run in fifty ended in another state."}, "notes": ["A learned potential took the relaxation's first steps, and DFT finished it. No distortion of lower symmetry was looked for, except any that an order of spins or orbitals brings, so the crystal may be unstable against one.", "The hull is built from a list of measured and predicted phases of these elements, in the same method. Most of those were relaxed by a learned potential and then loosely by DFT, which in a few left the potential's cell as it was.", "In our tests the cohesive energies of 22 transition metals missed by 0.4 eV per atom on average, and a compound carries its elements' errors in proportion.", "The formation energy is relative to bcc Ba, fcc Rh and F₂ molecules.", "The calculation leaves out spin–orbit coupling, which is strong on Rh, and can change or remove the moments, and with them the order and any gap.", "r²SCAN can choose the wrong magnetic order, or give one to a crystal that really has none."], "caution": "Some of these results are doubtful; see the notes after them.", "values": {"formation_energy_eV_per_atom": -2.759, "energy_above_hull_meV_per_atom": 0, "cohesive_energy_eV_per_atom": 4.35, "band_gap_eV": 0.5, "gap_is_direct": false, "least_direct_gap_eV": 0.52, "density_g_per_cm3": 5.2, "volume_Å3_per_atom": 14.13, "magnetic_order": "ferromagnetic", "kind_of_order_is_decided_in_this_method": false, "net_moment_μB_per_formula_unit": 1.0, "dimensions_of_bonding": 3, "is_polar": false, "nearest_neighbours_Å": {"Rh–F": 1.92, "Ba–F": 2.8}, "neighbours": {"Ba": "12 F (6 at 2.80 and 6 at 2.86 Å) [BaF₁₂ cuboctahedron]", "Rh": "6 F at 1.92 Å [RhF₆ octahedron, angles 87 to 93°]", "F": "1 Rh at 1.92 Å and 2 Ba at 2.80 and 2.86 Å"}, "shortest_distances_of_other_pairs_Å": {"Ba–Rh": 3.6}, "lowest_mixture_of_other_formulas": [{"formula": "BaRhF7", "space_group": "P-1", "share_of_atoms": 0.562, "formation_energy_eV_per_atom": -2.503, "structure_is_from": "our own calculations"}, {"formula": "BaRhF5", "space_group": "P2_12_12_1", "share_of_atoms": 0.438, "formation_energy_eV_per_atom": -2.91, "structure_is_by_analogy": true}], "energy_above_that_mixture_meV_per_atom": -78}, "structure": {"cell": {"a": 7.378, "c": 7.194}, "sites": [["Ba", "3a", 0, 0, 0], ["Rh", "3b", 0, 0, 0.5], ["F", "18f", 0.0694, 0.2315, 0.6629]], "relaxed_in": "r²SCAN", "before_relaxation": {"source": "a guess, made by putting other elements into another crystal's structure, and relaxing or resizing it with learned potentials", "space_group": "R-3", "cell": {"a": 7.402, "c": 7.143}, "sites": [["Ba", "3a", 0, 0, 0], ["Rh", "3b", 0, 0, 0.5], ["F", "18f", 0.0679, 0.2315, 0.6633]]}}, "notes_on_the_results": {"notes": ["Through its 12 F, Ba shares faces with 2 Rh, edges with 6 Ba, and corners with 6 Rh. Through its 6 F, Rh shares faces with 2 Ba, and corners with 6 Ba.", "Another structure of this formula, one from the Materials Project in space group R-3m, lies 5 meV per atom above the crystal, which counts as a tie, and its volume is about 3% larger.", "The relaxed crystal is itself among the listed phases, one built by analogy with a form of BaIrF₆.", "The magnetic order is undecided, since the lowest states are too close to rank with confidence.", "A distortion to a lower symmetry strains the crystal by up to 2.1% and shifts atoms by up to 0.02 Å, which is averaged out in the structure that is given. Before that averaging, Rh has 6 F (4 at 1.90 and 2 at 1.95 Å).", "The band gap is indirect, from a point near k = (0.51, 0.38, 0.2) to Γ. Both edges of the gap belong to the minority spin. The least direct gap within one spin lies at the zone-boundary point k = (0.5, 0.5, 0). Here k is in the reciprocal axes of the conventional cell.", "Without a U, the gap in r²SCAN of a compound with moments on an open d shell can be several times too narrow."]}, "run_times": {"relaxation_and_ground_state": ["The learned potential PET-MAD, first guess at the structure, which DFT may not use (8 atoms): 13 s on 4 vCPUs (Intel Xeon).", "r²SCAN single point, 6 runs (8 atoms, spin-polarised): from 7 s (100 k-points) to 23 s (320 k-points, light settings) on 4 vCPUs (AMD EPYC), summing to 76 s.", "r²SCAN single point, 4 runs (spin-polarised): from 8 s (8 atoms, 8×8×8 k-mesh, light settings) to 21 s (16 atoms, 5×5×5 k-mesh, light settings) on 16 vCPUs (AMD EPYC), summing to 64 s.", "r²SCAN relaxation (8 atoms, 325 k-points, spin-polarised, 6 steps): 41 s on 16 vCPUs (AMD EPYC).", "r²SCAN single point, 5 runs (8 atoms, light settings): from 5 s (250 k-points) to 14 s (168 k-points, spin-polarised) on 4 vCPUs (AMD EPYC), summing to 60 s.", "r²SCAN single point, 13 runs (spin-polarised): from 7 s (8 atoms, 192 k-points, light settings) to 57 s (32 atoms, 128 k-points, light settings) on 16 vCPUs (AMD EPYC), summing to 5.1 min.", "r²SCAN relaxation, 2 runs (spin-polarised, 12 steps): 28 s (8 atoms, 168 k-points) and 41 s (16 atoms, 100 k-points) on 16 vCPUs (AMD EPYC).", "r²SCAN single point with band energies, 2 runs (8 atoms, 392 k-points, spin-polarised): 16 s (bands at 68 k-points) and 26 s (bands at 617 k-points) on 16 vCPUs (AMD EPYC).", "Together these used 2.5 vCPU-hours."]}}